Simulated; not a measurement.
{"kind": "the pinning of a ferroelectric domain wall by a point defect", "material": "GaN", "phase": "wurtzite (P6₃mc), whose non-polar parent has flat hexagonal layers. That phase is assumed, and needn't be the stable one, nor switch in practice", "condition": "on its own relaxed lattice", "wall": "180° wall on (21-30), an IDB* with a kink every 2½ cells, whose step moves those kinks", "defect": "Ge in place of Ga, with a charge of +1", "site": "at (0.333, 0.667, 0) of the non-polar parent's cell", "method": "Plane-wave PAW DFT at 0 K, with no applied field and no zero-point energy, in our DFT code, whose builds are named with the runs below. The main method is r²SCAN+rVV10, on whose forces the structures were relaxed. The periodic cell has 216 sites and two walls, and is 28 Å long. Its vectors are held at the clean cell's, midway through a step. The defect repeats every 8.4 Å along the wall, one to 87 Å², and every energy is for that area. A uniform background balances its charge, with no correction. Its images make a charged sheet, whose field can attract a wall that is more polarisable than a domain. One wall was put at 8 places, 1.0 Å apart. At each, the defect began on its own site, wherever the switching had carried that, and its diffusion wasn't searched. Deep in a domain the defect lies 8.7 Å or more from either wall. Each time DFT relaxed it, the learned potential PET-MAD then relaxed 11 shaken copies, and DFT tried the lowest other forms that it found, and those from the wall's other places, if any. A wall's stated distance leaves out any slide or lean of under a fifth of a step. At its lowest place, the host's moves and any empty site count from a clean cell whose wall lies only about there, which can shift them by 0.1 Å or more. A climbing elastic band joins each place to the next. It began on the clean wall's path, and on another too where PET-MAD found a lower one from other orders of the moving rows. The values in r²SCAN, PBEsol, LDA and HSE06 are single points on the main method's structures, stretched to each one's own lattice, which tend to agree better than separate relaxations would. Our DFT code's energies are on a shifted 2×2×1 k-mesh, at a cutoff of 540 eV (510 in HSE06). Its search for lower electronic states was on for each of those points, which were closed shells, without spin.", "numerical_checks": "For 55 cases in AlN, GaN and ZnO, a cell of 1.5 or 2 times the area, with longer columns, changed 54 bindings by 0.012 eV on average (7% of their mean size, and 0.15 eV at most, though some under 0.04 eV rose by half or more), and one by 0.22 eV, or 46% (GaN's N vacancy with a charge of +3, which took another form in the wider cell). But the barrier through the defect, less the clean wall's, fell in 46 of the 47 that have one, on average by about 100% of its mean size, and in nine enough to change its sign. For three defects in PbTiO₃, at 2.25 times the area, those two changes were 27% and 87%. For six at HfO₂'s Pbca wall, at twice the area, they were 7% and 104%, and for a charged vacancy the second changed sign. At another of HfO₂'s (010) walls three bindings fell by 8 to 38%, most for a charged vacancy that had held the wall partway through a step. So barriers, and such bindings, hold only for the cell that is named. Other walls of fluorites, and the niobates, hadn't been compared so. In 16 cases VASP's bindings on the same structures differed by 4% on average. Three times as many shaken copies changed none of 15 defects in AlN, HfO₂ and PbTiO₃ by over 1 meV, but shakes can miss a lower form altogether. Only fluorites can have had such starts, and the method says if they did. ", "series": ["The 180° wall on (21-30), an IDB* with a kink every 2½ cells, whose step moves those kinks, in GaN, on its own relaxed lattice, with a defect at (0.333, 0.667, 0) of the non-polar parent's cell, in a supercell of 216 sites, changing the defect"], "lab_check": "No measured barrier or binding energy was found, nor any directly measured wall energy, so those are unchecked. The main method met five of six marks on walls' structure and gap, which were set beforehand. At GaN's (10-10) wall one domain's Ga layers lie 7.5 pm along c from the other's N layers, against a measured 8 ± 1 (7% less), and the wall expands by 4.7 pm, against 0 ± 4, which is the miss (1.7% of the planes' spacing; Labat et al., doi:10.1021/acsnano.5b03857). That plane is lower than (11-20), as is seen. The gap there is unchanged within 0.4%, where luminescence suggests a fall of 0.55% (arXiv:1607.04036). That met its mark only barely, so small changes of a gap shouldn't be trusted. In GaN with 31% Sc, the steps between facing columns are 2% larger for the metals, and 15% smaller for N, than those imaged in a film that its authors modelled at that share (arXiv:2312.08645).", "frame": "The wall lies in the xy plane, with the domain A above it and B below, and a step moves it upwards, so that B grows. From the non-polar parent, A's cations are shifted against its anions towards +x, and B's towards −x, and at a 90° wall both towards +z as well. A row is a line of atoms along x.", "meanings": "The binding energy is how far the lowest of the wall's places lies below the defect deep in the domain that it prefers. It's about zero or negative for a defect that repels the wall. The highest climb is the largest rise from any place to a later one as the wall passes, where steps beyond those calculated are taken to have the clean barrier.", "binding_energy_eV": {"r²SCAN+rVV10": 0.105, "r²SCAN": 0.103, "PBEsol": 0.099, "LDA": 0.102, "HSE06": 0.104}, "energy_deep_in_B_less_that_deep_in_A_eV": {"r²SCAN+rVV10": 0.0, "r²SCAN": 0.0, "PBEsol": 0.0, "LDA": 0.0, "HSE06": 0.0}, "clean_wall's_barrier_eV": {"r²SCAN+rVV10": 1.138, "r²SCAN": 1.135, "PBEsol": 1.095, "LDA": 1.146, "HSE06": 1.137}, "barrier_of_the_step_through_the_defect_upwards_and_downwards_eV": {"r²SCAN+rVV10": [1.341, 1.34], "r²SCAN": [1.341, 1.34], "PBEsol": [1.243, 1.242], "LDA": [1.29, 1.289], "HSE06": [1.359, 1.358]}, "highest_climb_to_pass_the_defect_upwards_and_downwards_eV": {"r²SCAN+rVV10": [1.341, 1.406], "r²SCAN": [1.341, 1.403], "PBEsol": [1.243, 1.302], "LDA": [1.29, 1.354], "HSE06": [1.359, 1.422]}, "agreement": "The methods agree on the sign of the defect's binding energy to the wall, and span 6% of the largest value. The methods agree on the sign of the barrier of the step through the defect, as the mean of its two directions, less the clean wall's, and span 35% of the largest value. The methods agree on the sign of the highest climb to pass the defect, in the harder direction, less the clean wall's barrier, and span 27% of the largest value.", "as_the_wall_passes": {"states": ["defect deep in A", "wall 3.5 Å below the defect", "top of band 1", "wall 2.4 Å below the defect", "top of band 2", "wall 1.4 Å below the defect", "top of band 3", "wall 0.3 Å below the defect", "top of band 4", "wall 0.7 Å above the defect", "top of band 5", "wall 1.7 Å above the defect", "top of band 6", "wall 2.8 Å above the defect", "top of band 7", "wall 3.8 Å above the defect", "defect deep in B"], "energies_eV": {"r²SCAN+rVV10": [0.0, 0.022, 1.13, -0.034, 1.065, 0.022, 1.135, -0.039, 1.302, -0.038, 1.0, -0.105, 1.051, -0.053, 1.107, 0.005, 0.0], "r²SCAN": [0.0, 0.022, 1.127, -0.033, 1.063, 0.02, 1.13, -0.041, 1.3, -0.04, 0.999, -0.104, 1.049, -0.052, 1.105, 0.005, 0.0], "PBEsol": [0.0, 0.02, 1.085, -0.033, 1.025, 0.018, 1.088, -0.04, 1.203, -0.039, 0.963, -0.099, 1.011, -0.05, 1.064, 0.004, 0.0], "LDA": [0.0, 0.02, 1.135, -0.034, 1.072, 0.021, 1.141, -0.039, 1.252, -0.038, 1.01, -0.102, 1.06, -0.052, 1.114, 0.004, 0.0], "HSE06": [0.0, 0.023, 1.133, -0.032, 1.069, 0.021, 1.134, -0.041, 1.318, -0.04, 1.002, -0.104, 1.052, -0.051, 1.109, 0.005, 0.0]}}, "in_r²SCAN+rVV10": {"clean_wall_energy_mJ_per_m2": 390, "single_domain": {"lattice_Å": {"a": 3.177, "c": 5.174}, "change_of_polarisation_as_the_wall_passes_by_Berry_phases_µC_per_cm2": 268.4}, "deep_in_A": {"Ge in place of Ga": {"distances_to_the_nearest_counter_ions_Å": [1.88, 1.88, 1.88, 1.88, 3.23], "Bader_charge": 2.07}, "furthest_move_of_a_host_atom": "N, by 0.07 Å"}, "deep_in_B": {"Ge in place of Ga": {"distances_to_the_nearest_counter_ions_Å": [1.88, 1.88, 1.88, 1.88, 3.23], "Bader_charge": 2.07}, "furthest_move_of_a_host_atom": "N, by 0.07 Å"}, "at_the_lowest_of_the_wall's_places": {"Ge in place of Ga": {"distances_to_the_nearest_counter_ions_Å": [1.86, 1.86, 1.88, 1.88, 3.24], "Bader_charge": 2.1}, "furthest_move_of_a_host_atom": "N, by 0.07 Å"}}, "from_the_last_filled_level_to_the_first_empty_one_on_the_k-mesh_deep_in_A_deep_in_B_and_at_the_lowest_place_eV": {"about": "The charged sheet bends the bands across this cell, which can narrow these by 1 eV or more, and in a squat cell its images can widen them. So they're neither the crystal's gap nor a lone defect's level.", "r²SCAN+rVV10": [3.1, 3.09, 3.09], "HSE06": [3.91, 3.91, 3.91], "with_the_walls_and_no_defect": {"r²SCAN+rVV10": 3.39, "HSE06": 4.23}}, "structure_in_r²SCAN+rVV10": {"about": "The atoms within 3.9 Å of the defect at the lowest of the wall's places, in Å from it.", "atoms": ["Ge 0.000 0.000 0.000", "N 0.612 1.727 0.299", "N 0.616 -1.164 1.312", "N -1.878 -0.006 -0.007", "N 0.617 -0.591 -1.677", "Ga 0.016 -2.985 0.997", "Ga -2.565 1.802 0.304", "Ga -2.566 -1.232 1.371", "Ga -0.006 2.994 -1.064", "Ga 2.606 -0.609 -1.741", "Ga -2.591 -0.617 -1.767", "Ga 2.637 1.782 0.304", "Ga -0.007 0.609 -3.139", "Ga -0.008 -2.428 -2.089", "Ga 2.634 -1.216 1.359", "N 3.241 -0.007 -0.006", "Ga 0.701 2.410 2.168", "Ga 0.698 -0.579 3.220", "N -1.950 -2.990 1.004", "N 0.065 1.202 3.508", "N 0.641 2.397 -2.779", "N -1.941 3.001 -1.053", "N -1.948 0.596 -3.120", "N -1.948 -2.411 -2.084", "N 0.648 -3.627 -0.699"]}, "run_times": ["r²SCAN+rVV10 relaxation of the unit cell in our DFT code, with starts or steps proposed by the learned potential PET-MAD, and its Berry phases (4 atoms): 25 s on 8 vCPUs (AMD EPYC).", "r²SCAN+rVV10 relaxations and elastic bands of a clean wall in our DFT code, with starts or steps proposed by the learned potential PET-MAD (108 atoms): 1,706 s on 8 vCPUs (AMD EPYC).", "r²SCAN+rVV10 single points in our DFT code, with a search for lower electronic states (108 atoms): 219 s on 8 vCPUs (AMD EPYC).", "r²SCAN+rVV10 relaxations and elastic bands of the clean wall in the defect's cell, in our DFT code, with starts or steps proposed by the learned potential PET-MAD (216 atoms): 3,558 s on 32 vCPUs (AMD EPYC).", "r²SCAN+rVV10 relaxations of the defect with the wall at one place, in our DFT code, with starts or steps proposed by the learned potential PET-MAD, 10 runs (216 atoms): 163 to 437 s each on 16 vCPUs (AMD EPYC, Intel Xeon).", "r²SCAN+rVV10 relaxations in our DFT code, where the defect's forms at the wall's places differed, from each other's: 7 s on 16 vCPUs (AMD EPYC).", "r²SCAN+rVV10 elastic bands of one step of the wall, in our DFT code, with starts or steps proposed by the learned potential PET-MAD, 7 runs (216 atoms): 1,452 to 3,168 s each on 16 vCPUs (AMD EPYC, Intel Xeon).", "r²SCAN+rVV10 single points in our DFT code, with a search for lower electronic states, 2 runs (216 atoms): 608 to 910 s each on 16 vCPUs (AMD EPYC).", "r²SCAN relaxation of the unit cell in our DFT code, with starts or steps proposed by the learned potential PET-MAD, and its Berry phases (4 atoms): 25 s on 8 vCPUs (AMD EPYC).", "r²SCAN single points in our DFT code, with a search for lower electronic states, 2 runs (216 atoms): 405 to 1,094 s each on 16 vCPUs (AMD EPYC).", "PBEsol relaxation of the unit cell in our DFT code, with starts or steps proposed by the learned potential PET-MAD, and its Berry phases (4 atoms): 22 s on 8 vCPUs (AMD EPYC).", "PBEsol single points in our DFT code, with a search for lower electronic states, 2 runs (216 atoms): 394 to 914 s each on 16 vCPUs (AMD EPYC, Intel Xeon).", "LDA relaxation of the unit cell in our DFT code, with starts or steps proposed by the learned potential PET-MAD, and its Berry phases (4 atoms): 28 s on 8 vCPUs (AMD EPYC).", "LDA single points in our DFT code, with a search for lower electronic states, 2 runs (216 atoms): 319 to 1,655 s each on 16 vCPUs (AMD EPYC, Intel Xeon).", "HSE06 relaxation of the unit cell in our DFT code, with starts or steps proposed by the learned potential PET-MAD (4 atoms): 28 s on 8 vCPUs (AMD EPYC).", "HSE06 single points in our DFT code, with a search for lower electronic states (216 atoms): 190 s on one H200.", "HSE06 single points in our DFT code, with a search for lower electronic states (216 atoms): 388 s on one H100."]}